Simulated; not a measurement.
{"formula": "Cu2UI8", "space_group": "C2/m", "property": "orbital make-up of the electronic states", "method": {"name": "r²SCAN+rVV10, with Löwdin's projections of the states", "program": "our DFT code", "known_error": "In our tests on 61 crystals, our DFT code and VASP agreed within 0.05 eV on a centre and 1 point on a share nine times in ten, but another choice of orbitals often changes a share by 10 to 60% of itself, and typically moves a centre by 0.1 eV, or by 0.3 for an early metal's d and 0.7 for a metal's p."}, "notes": ["Our DFT code projects the states on free atoms' orbitals, made orthogonal by Löwdin's method, and our own script averages over energy, so counts and shares are approximate.", "A shell's centre is the mean energy of the middle 80% of its filled states, over all its element's atoms, and its marks are the means around their 10% and 90% points. Its count includes its share of the bonds, so a formally empty shell has one too.", "Energies are from the valence-band top, and states are counted down to −12 eV, or −17 for U 6d and I 5p. A shell may have gaps between its marks, so its centre is a mean and needn't be a level. Weight in a distant band can pull a mark far out, and the centre too.", "In reality the 5f states of U are much changed by spin–orbit coupling and by correlation, which are left out, so their figures are only a rough guide.", "The shares of the highest filled and the lowest empty state are means over any states that are degenerate with them. Those within 0.3 eV can differ, since a flatter band nearby can outweigh that state.", "The rest of the states lies in shells that aren't named, such as most elements' outer s, or in no orbital, as between the atoms. Most metals' empty p shells aren't projected on, so their neighbours' counts and shares take in part of that weight.", "The d shell of U is wide enough to take in part of the neighbours' states, so its weight in the filled states can be too high.", "These states are calculated without spin–orbit coupling, which would split I 5p.", "The remaining notes are on the crystal's structure and ground state.", "r²SCAN binds monovalent Cu in halides too weakly against divalent Cu and the metal, by 0.3 to 0.5 eV for each Cu atom in our tests against measurement. So it makes the real CuCl, CuBr and CuI unstable, and halides with less Cu too stable.", "A partly filled 5f shell has several states in r²SCAN, and a calculation can end in one that is up to 0.1 eV per atom above the lowest, with another gap and another ranking of the magnetic orders.", "The ground state's moments on uranium are the spins alone, without the orbital moments that spin–orbit coupling brings. The real moments on uranium, and their order, may be quite different, or they may vanish.", "r²SCAN puts the filled 5f levels of uranium too high and the empty ones too low, so the real gap may be much wider than r²SCAN's, as it was by 1.5 to 2 eV in our tests of three dioxides.", "With spin–orbit coupling a gap in r²SCAN+rVV10 is usually too narrow, so it needn't be nearer the real one than the gap without.", "r²SCAN+rVV10 can choose the wrong magnetic order, or give one to a crystal that really has none."], "caution": "The crystal's structure or ground state is in some doubt; see the notes after the results.", "structure": {"cell": {"a": 11.689, "b": 11.324, "c": 6.72, "beta": 102.4}, "sites": [["Cu", "4i", 0.1891, 0, 0.6789], ["U", "2a", 0, 0, 0], ["I", "4i", 0.2322, 0, 0.3221], ["I", "4i", 0.4201, 0, 0.8073], ["I", "8j", 0.1028, 0.1901, 0.7844]], "relaxed_in": "r²SCAN+rVV10", "starting_structure": "a calculated one from the Alexandria database"}, "values": {"filled_shells": {"Cu 3d": {"electrons_per_atom": 9.7, "centre_eV": -1.74, "lower_mark_eV": -3.1, "upper_mark_eV": -0.6}, "U 6d": {"electrons_per_atom": 2.4, "centre_eV": null, "lower_mark_eV": null, "upper_mark_eV": -1.1}, "U 5f": {"electrons_per_atom": 2.9, "centre_eV": -0.52, "lower_mark_eV": -2.0, "upper_mark_eV": 0.0}, "I 5p": {"electrons_per_atom": 5.2, "centre_eV": -2.32, "lower_mark_eV": -4.0, "upper_mark_eV": -0.7}}, "shares_within_0.3_eV_of_the_valence_band_top_percent": {"U 5f": 71, "I 5p": 20, "Cu 3d": 7, "the rest": 1}, "shares_within_0.3_eV_of_the_conduction_band_bottom_percent": {"I 5p": 48, "U 5f": 40, "Cu 3d": 6, "U 6d": 2, "the rest": 5}, "shares_of_the_highest_filled_state_percent": {"U 5f": 73, "I 5p": 18, "Cu 3d": 7, "the rest": 2}, "shares_of_the_lowest_empty_state_percent": {"I 5p": 64, "U 5f": 15, "Cu 3d": 9, "U 6d": 5, "the rest": 8}}, "ground_state": {"method": "r²SCAN+rVV10", "program": "our DFT code", "energy_above_hull_meV_per_atom": 26, "magnetic_order": "antiferromagnetic", "kind_of_order_is_decided_in_this_method": false}, "notes_on_the_results": {"notes": ["Part of U 6d lies far down, among the s bands, which pull its lower mark down to −12.5 eV, and can pull its centre too, which comes out at −3.75 eV, so neither is given as a value.", "The remaining notes are on the crystal's structure and ground state.", "The magnetic order is undecided, since the orders that were compared may have ended in different structures or states.", "The ground state's band edges weren't searched for again with spin–orbit coupling, so its gap with that may be too wide."]}, "run_times": {"this_property": ["Our DFT code, r²SCAN+rVV10 single point with density of states, with its SCF unconverged (22 atoms, 60 k-points, 252-point k-mesh for the density of states, spin-polarised): 21 min on 16 vCPUs (Intel Xeon).", "Our DFT code, r²SCAN+rVV10 single point with density of states (22 atoms, 60 k-points, 252-point k-mesh for the density of states, spin-polarised): 13 min on 32 vCPUs (AMD EPYC).", "Together these used 13 vCPU-hours."]}}